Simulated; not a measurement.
{"formula": "LiTiVO5", "space_group": "C2/c", "property": "relaxed structure and formation energy", "method": {"name": "r²SCAN", "program": "dft", "known_error": "On oxides and halides in our tests, it missed measured formation enthalpies by 0.07 eV per atom and volumes by 1% on average. Its competing phases and elements may have used any of our builds. Put on one zero, their energies agreed within 0.13 meV per atom in nine of ten, but about one magnetic run in fifty ended in another state."}, "notes": ["A learned potential took the relaxation's first steps, and DFT finished it. No distortion of lower symmetry was looked for, except any that an order of spins or orbitals brings, so the crystal may be unstable against one.", "The hull is built from a list of measured and predicted phases of these elements, in the same method. Most of those were relaxed by a learned potential and then loosely by DFT, which in a few left the potential's cell as it was.", "In our tests the cohesive energies of 22 transition metals missed by 0.4 eV per atom on average, and a compound carries its elements' errors in proportion.", "A label such as O1 counts that element's sites, in the structure's order.", "The formation energy is relative to bcc Li, ω-Ti (lower in r²SCAN than its usual form), bcc V and O₂ molecules.", "In a chromate or an alkali metal's vanadate, the gap in r²SCAN can be too wide, as four were by 15 to 23% in our tests."], "values": {"formation_energy_eV_per_atom": -2.788, "energy_above_hull_meV_per_atom": 43, "cohesive_energy_eV_per_atom": 5.93, "band_gap_eV": 2.69, "gap_is_direct": true, "least_direct_gap_eV": 2.69, "density_g_per_cm3": 3.32, "volume_Å3_per_atom": 11.61, "magnetic_order": "none", "dimensions_of_bonding": 3, "is_polar": false, "nearest_neighbours_Å": {"V–O": 1.7, "Ti–O": 1.89, "Li–O": 1.93}, "neighbours": {"Li": "5 O (1 at 1.93, 2 at 2.12 and 2 at 2.65 Å) [2 more O at 3.00 Å]", "Ti": "6 O (2 at 1.89, 2 at 1.97 and 2 at 2.02 Å) [TiO₆ octahedron]", "V": "4 O (2 at 1.70 and 2 at 1.73 Å) [VO₄ tetrahedron]", "O1": "2 Ti at 1.89 Å and 1 Li at 1.93 Å", "O2": "1 V at 1.73 Å, 1 Ti at 2.02 Å and 2 Li at 2.12 and 2.65 Å", "O3": "1 V at 1.70 Å and 1 Ti at 1.97 Å (V–O–Ti 139°)"}, "shortest_distances_of_other_pairs_Å": {"Li–Ti": 3.12, "Ti–V": 3.27, "Li–V": 3.28, "Ti–Ti": 3.54, "Li–Li": 3.76, "V–V": 3.84}, "lowest_mixture_of_other_formulas": [{"formula": "LiTi2V3O12", "space_group": "P2_1/c", "share_of_atoms": 0.562, "formation_energy_eV_per_atom": -2.788, "structure_is_from": "the Materials Project"}, {"formula": "Li3VO4", "space_group": "Pmn2_1", "share_of_atoms": 0.25, "formation_energy_eV_per_atom": -2.554, "structure_is_from": "the Materials Project"}, {"formula": "TiO2", "space_group": "I4_1/amd", "share_of_atoms": 0.188, "formation_energy_eV_per_atom": -3.326, "structure_is_from": "the Materials Project"}], "energy_above_that_mixture_meV_per_atom": 43}, "structure": {"cell": {"a": 6.342, "b": 8.999, "c": 7.089, "beta": 113.35}, "sites": [["Li", "4e", 0, 0.286, 0.25], ["Ti", "4a", 0, 0, 0], ["V", "4e", 0, 0.6945, 0.25], ["O", "4e", 0, 0.0716, 0.25], ["O", "8f", 0.1371, 0.1946, 0.635], ["O", "8f", 0.1911, 0.4169, 0.9303]], "relaxed_in": "r²SCAN", "before_relaxation": {"source": "a calculated one from the Alexandria database", "space_group": "C2/c", "cell": {"a": 6.413, "b": 9.183, "c": 7.188, "beta": 113.52}, "sites": [["Li", "4e", 0, 0.2828, 0.25], ["Ti", "4a", 0, 0, 0], ["V", "4e", 0, 0.6971, 0.25], ["O", "4e", 0, 0.0684, 0.25], ["O", "8f", 0.1386, 0.193, 0.6337], ["O", "8f", 0.1934, 0.4149, 0.9303]]}}, "notes_on_the_results": {"notes": ["Through its 5 O, Li shares edges with 2 Li and 2 Ti, and corners with 2 Ti and 4 V. Through its 6 O, Ti shares edges with 2 Li, and corners with 2 Li, 2 Ti (Ti–O–Ti 140°) and 4 V. Through its 4 O, V shares corners with 4 Li and 4 Ti.", "The TiO₂ in the mixture lies 14 meV per atom below its usual form, which is in space group P4_2/mnm (COD 9001681).", "Another structure of this formula, one from the Materials Project in space group Cmme, lies 66 meV per atom above the crystal.", "No moments survive from a start with parallel spins.", "The band gap is direct, at the zone-boundary point k = (0, 1, 0). Here k is in the reciprocal axes of the conventional cell."]}, "run_times": {"relaxation_and_ground_state": ["The learned potential PET-OMat, first guess at the structure, which DFT may not use (16 atoms): 15 s on 4 vCPUs (AMD EPYC).", "r²SCAN single point (16 atoms, 48 k-points, spin-polarised): 17 s on 4 vCPUs (Intel Xeon).", "r²SCAN single point (16 atoms, 245 k-points): 17 s on 16 vCPUs (Intel Xeon).", "r²SCAN relaxation (16 atoms, 48 k-points, 7 steps): 7 s on 16 vCPUs (Intel Xeon).", "r²SCAN single point with band energies (16 atoms, 48 k-points, bands at 105 k-points): 7 s on 16 vCPUs (Intel Xeon).", "r²SCAN single point with band energies (16 atoms, 48 k-points, bands at 20 k-points): 10 s on 4 vCPUs (Intel Xeon).", "Together these used 11 vCPU-minutes."]}}